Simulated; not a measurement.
{"formula": "Rb3AlAs2", "space_group": "Ibam", "property": "band gap", "method": {"name": "HSE06, without phonons or spin–orbit coupling, but for the values that name the coupling", "program": "dft", "known_error": "In our tests on 150 semiconductors to which it gave 1 to 4 eV, HSE06 missed the measured gap by 0.3 eV on average, and was up to about 1 eV too narrow in ionic ones."}, "values": {"band_gap_eV": 1.03, "gap_type": "direct", "valence_top_at": "Γ", "conduction_bottom_at": "Γ", "least_direct_gap_eV": 1.03, "band_gap_with_spin_orbit_eV": 1.03}, "structure": {"cell": {"a": 8.088, "b": 14.829, "c": 6.715}, "sites": [["Rb", "4a", 0, 0, 0.25], ["Rb", "8j", 0.2128, 0.3211, 0], ["Al", "4b", 0.5, 0, 0.25], ["As", "8j", 0.1712, 0.5887, 0]], "relaxed_in": "r²SCAN+rVV10", "starting_structure": "a calculated one, made by putting other elements into a structure from the Materials Project or the Crystallography Open Database and relaxing it with the learned potential PET-OMat"}, "ground_state": {"method": "r²SCAN+rVV10", "program": "dft", "energy_above_hull_meV_per_atom": 10, "band_gap_eV": 0.68, "magnetic_order": "none"}, "notes_on_the_results": {"notes": ["Spin–orbit coupling doesn't change the gap in r²SCAN on this structure, and so is taken not to change HSE06's."]}, "run_times": {"this_property": ["HSE06 single point with band energies (12 atoms, 48 k-points, bands at 3 k-points): 44 s on 16 vCPUs (Intel Xeon).", "r²SCAN single point, 2 runs (12 atoms): 11 s (32 k-points) and 16 s (120 k-points) on 4 vCPUs (Intel Xeon).", "r²SCAN single point with band energies (12 atoms, 72 k-points, bands at 76 k-points): 13 s on 16 vCPUs (Intel Xeon).", "r²SCAN single point with band energies (12 atoms, 72 k-points, bands at 4 k-points): 15 s on 4 vCPUs (Intel Xeon).", "r²SCAN+SOC single point with band energies (12 atoms, 48 k-points, with a search for the band edges over many further k-points): 21 s on 16 vCPUs (Intel Xeon).", "Together these used 24 vCPU-minutes.", "Of these, the runs added for a study of the band edges with spin–orbit coupling (methods run: r²SCAN, r²SCAN+SOC) used 12 vCPU-minutes.", "A calculation may also rest on runs that weren't added for it."]}}